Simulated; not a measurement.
{"material": "amorphous Zn₆₁Sn₁₉In₁₁Ga₉ oxide", "family": "amorphous oxide semiconductors", "design": {"base": "Zn", "second": "In", "second_percent": 11, "third": "Ga", "third_percent": 9, "fourth": "Sn", "fourth_percent": 19}, "nominal_atomic_percent": {"Ga": 3.93, "In": 4.8, "O": 56.33, "Sn": 8.3, "Zn": 26.64}, "method": "One cell of this glass, which learned potentials quenched from the melt and DFT then relaxed. One cell's values scatter about the glass's. Springs kept the hot anions from pairing. So fast a quench leaves more disorder than a real glass has, and the composition may really crystallise or unmix. VASP then calculated the cells in r²SCAN+rVV10 at one k-point, without spin. A cell counts as relaxed if no force is over 0.15 eV/Å. A learned potential proposes how the ions follow a strain or a field, and directions in which it slides are pinned. That can leave one cell's modulus a fifth too high. The moduli are Voigt's averages, an upper bound. Neighbours are counted within 1.32 times the cation's usual distance to its three nearest anions, and their means are over the cations. The mean bond length averages each kind of bond's median. The formation energy is from the elements' crystals and molecules, whose runs had their own cutoff and k-meshes, with no correction. The electrons' responses are plain r²SCAN's. ε∞ is from our DFT code, by perturbation theory on a 3×3×3 mesh, with the cells as VASP had relaxed them. The ions' part of κ is VASP's, with Born charges from a finite field at one k-point. The spectrum is VASP's, of independent electrons on a 3×3×3 mesh, with the empty bands raised by HSE06's shift. Tauc's line is fitted where α is 30,000 to 200,000 per cm, and no gap is given where it ends well below the cells' lowest transitions. The index is at 633 nm, from our DFT code's ε∞, with that spectrum's dispersion.", "check_against_measurements": {"summary": "Against measurements on dense films and bulk glasses of oxides and oxynitrides, this method's mean error, and its root-mean-square error in a change, were: density 1% low and 5% (45 cases); Young's modulus 18% low and 21% (29 cases); index 1% high and 3% (34 cases); dielectric constant κ 3% low and 37% (76 cases); Tauc gap 13% low and 23% (31 cases, and 1 with no value). Over amorphous materials of all sorts, they were 1% high and 2% for 50 bond lengths, and 1% high and 13% for 53 coordination numbers. No formation energy or thermal conductivity was compared. Those cases had ε∞ from VASP's finite field at one k-point, so the index and κ with our DFT code's ε∞ haven't been compared with measurements.", "properties": {"density": {"bar": "met", "least_change_taken_as_resolved": "12%"}, "Young's modulus": {"bar": "missed, with an error in a change of 21% (23% among films), against a bar of 11% and 64% for predicting no change", "least_change_taken_as_resolved": "26%"}, "refractive index": {"bar": "missed, with an error in a change of 4.1% among films, against a bar of 3.5% and 19% for predicting no change", "least_change_taken_as_resolved": "7%"}, "dielectric constant κ": {"bar": "missed, with an error in a change of 37% (45% among films), against a bar of 15% and 90% for predicting no change", "least_change_taken_as_resolved": "57%"}, "mean bond length": {"bar": "missed, with an error in a change of 2.7% among films, against a bar of 2% and 22% for predicting no change", "least_change_taken_as_resolved": "4%"}, "mean coordination number": {"bar": "missed, with an error in a change of 13% (15% among films), against a bar of 10% and 69% for predicting no change", "least_change_taken_as_resolved": "17%"}}}, "atoms_in_the_cell": {"Ga": 4, "In": 4, "O": 54, "Sn": 8, "Zn": 26}, "density_g_per_cm3": 5.958, "youngs_modulus_gpa": 106.027, "mean_coordination": 4.786, "mean_bond_length_angstrom": 2.022, "formation_energy_ev_per_atom": -1.674, "static_dielectric_constant": 15.843, "refractive_index": 2.109, "bulk_modulus_gpa": 121.421, "shear_modulus_gpa": 39.14, "electronic_dielectric_constant": 4.201, "hse06_gap_between_levels_at_gamma_ev": 2.353, "failures": [], "structure_from_the_learned_potential": {"cubic_cell_side_angstrom": 10.604, "positions_angstrom": {"Ga": [[8.946, 9.989, 10.56], [7.379, 9.29, 7.558], [10.003, 3.662, 5.993], [4.013, 3.101, 6.101]], "In": [[10.046, 7.341, 6.565], [5.177, 6.125, 0.235], [0.524, 7.359, 9.82], [8.928, 2.679, 3.393]], "O": [[9.788, 2.266, 1.477], [1.522, 1.938, 9.804], [2.365, 10.063, 0.707], [3.575, 9.91, 6.083], [9.881, 9.821, 1.543], [0.986, 4.964, 9.806], [8.939, 1.069, 9.718], [6.529, 2.458, 9.71], [2.932, 9.472, 8.644], [1.165, 4.399, 1.989], [6.204, 7.982, 6.653], [0.077, 3.274, 4.371], [0.944, 0.654, 7.492], [1.857, 1.77, 2.341], [8.577, 8.767, 6.045], [5.241, 8.018, 3.859], [2.476, 6.916, 10.561], [4.469, 5.269, 2.011], [8.797, 4.778, 2.839], [8.236, 3.23, 5.527], [2.35, 9.919, 3.751], [3.035, 6.971, 5.4], [7.072, 2.907, 1.95], [7.778, 0.974, 3.937], [7.034, 6.494, 1.191], [8.817, 4.481, 10.388], [4.933, 8.241, 0.549], [4.976, 10.556, 2.65], [6.488, 6.03, 9.154], [0.128, 5.42, 5.91], [10.251, 3.048, 7.67], [7.163, 10.491, 0.822], [4.095, 4.632, 9.84], [5.742, 10.052, 8.374], [9.473, 6.495, 8.532], [10.497, 0.413, 4.387], [7.771, 8.643, 3.307], [3.353, 4.388, 4.571], [3.897, 2.162, 7.885], [2.409, 2.061, 5.468], [1.059, 8.824, 6.023], [2.709, 7.157, 2.716], [10.599, 9.376, 9.527], [8.277, 6.153, 5.603], [1.406, 6.99, 7.875], [7.981, 8.712, 9.384], [5.41, 4.397, 6.892], [5.267, 1.759, 5.606], [6.151, 5.627, 4.198], [7.955, 0.455, 7.126], [4.011, 7.08, 8.19], [2.54, 4.283, 7.29], [9.722, 6.974, 0.74], [10.4, 7.469, 3.901]], "Sn": [[2.65, 5.558, 8.85], [2.777, 8.252, 6.998], [8.188, 2.619, 0.241], [7.044, 7.56, 4.852], [1.571, 0.221, 5.497], [8.101, 6.69, 10.055], [1.567, 10.598, 9.524], [4.2, 6.193, 3.806]], "Zn": [[6.23, 8.952, 1.923], [6.512, 1.066, 2.454], [1.13, 2.834, 0.823], [8.849, 10.052, 4.558], [3.199, 0.472, 2.167], [2.022, 5.307, 5.741], [4.299, 9.687, 4.279], [10.027, 4.564, 8.803], [1.919, 3.129, 3.745], [0.334, 0.522, 2.432], [3.055, 8.37, 1.21], [9.734, 5.708, 4.165], [5.634, 6.282, 7.455], [5.169, 3.41, 8.741], [6.469, 0.56, 9.725], [10.059, 5.04, 1.344], [6.872, 4.922, 2.422], [6.947, 4.61, 5.726], [9.485, 8.153, 2.375], [1.584, 8.109, 4.027], [4.666, 0.565, 7.123], [1.851, 2.499, 7.911], [9.607, 1.142, 7.851], [2.504, 5.554, 1.444], [4.621, 8.78, 9.346], [7.138, 1.561, 5.755]]}}, "structure_relaxed_by_dft": {"cubic_cell_side_angstrom": 10.582, "positions_angstrom": {"Ga": [[8.923, 9.966, 10.563], [7.363, 9.253, 7.545], [9.989, 3.645, 5.984], [4.009, 3.083, 6.082]], "In": [[10.021, 7.324, 6.535], [5.159, 6.126, 0.235], [0.517, 7.364, 9.797], [8.918, 2.653, 3.377]], "O": [[9.776, 2.273, 1.454], [1.526, 1.951, 9.779], [2.338, 10.064, 0.707], [3.563, 9.894, 6.061], [9.867, 9.798, 1.573], [0.976, 4.944, 9.81], [8.905, 1.065, 9.7], [6.513, 2.457, 9.683], [2.918, 9.459, 8.622], [1.166, 4.408, 2.005], [6.183, 7.952, 6.627], [0.077, 3.304, 4.341], [0.937, 0.65, 7.475], [1.876, 1.79, 2.325], [8.556, 8.754, 6.032], [5.234, 8.007, 3.844], [2.466, 6.913, 10.547], [4.47, 5.261, 2.014], [8.771, 4.756, 2.82], [8.223, 3.205, 5.513], [2.319, 9.918, 3.725], [3.046, 6.949, 5.405], [7.053, 2.895, 1.943], [7.761, 0.962, 3.922], [7.017, 6.499, 1.19], [8.784, 4.493, 10.348], [4.912, 8.227, 0.554], [4.966, 10.53, 2.631], [6.463, 5.996, 9.132], [0.134, 5.405, 5.922], [10.24, 3.026, 7.663], [7.153, 10.446, 0.82], [4.075, 4.618, 9.843], [5.725, 10.013, 8.356], [9.458, 6.485, 8.506], [10.465, 0.448, 4.384], [7.762, 8.617, 3.299], [3.354, 4.378, 4.554], [3.886, 2.149, 7.867], [2.384, 2.077, 5.465], [1.051, 8.81, 6.01], [2.706, 7.157, 2.722], [10.562, 9.372, 9.518], [8.27, 6.128, 5.596], [1.401, 6.983, 7.866], [7.959, 8.677, 9.366], [5.396, 4.373, 6.874], [5.246, 1.728, 5.566], [6.139, 5.613, 4.204], [7.917, 0.457, 7.133], [4.006, 7.068, 8.187], [2.54, 4.287, 7.287], [9.706, 6.957, 0.739], [10.373, 7.435, 3.916]], "Sn": [[2.637, 5.551, 8.847], [2.776, 8.236, 6.983], [8.167, 2.63, 0.234], [7.036, 7.529, 4.836], [1.563, 0.232, 5.488], [8.081, 6.659, 10.026], [1.556, 0.01, 9.496], [4.197, 6.186, 3.807]], "Zn": [[6.222, 8.909, 1.919], [6.505, 1.048, 2.435], [1.121, 2.848, 0.814], [8.84, 10.018, 4.521], [3.222, 0.503, 2.141], [2.021, 5.291, 5.725], [4.286, 9.675, 4.261], [10.008, 4.557, 8.769], [1.92, 3.151, 3.719], [0.403, 0.488, 2.433], [3.04, 8.377, 1.225], [9.747, 5.65, 4.145], [5.61, 6.257, 7.431], [5.142, 3.4, 8.737], [6.494, 0.553, 9.678], [10.041, 5.026, 1.333], [6.841, 4.908, 2.419], [6.945, 4.593, 5.729], [9.46, 8.106, 2.371], [1.568, 8.1, 4.02], [4.664, 0.554, 7.116], [1.837, 2.512, 7.884], [9.58, 1.121, 7.836], [2.502, 5.559, 1.449], [4.602, 8.764, 9.333], [7.117, 1.541, 5.739]]}}, "run_times": ["r²SCAN response to a field in our DFT code, 4 runs (96 to 103 atoms): 27 to 35 s each on one H100."]}